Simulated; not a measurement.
{"formula": "YMn3(BO3)4", "space_group": "R3", "property": "electronic permittivity and Born charges", "method": {"name": "HSE06 perturbation theory, with the ions held, on the structure from r²SCAN+U (U = 1.7 eV on Mn), in its magnetic order", "program": "dft", "known_error": "In our tests of HSE06 on 15 magnetic insulators, beside four in which it gave no value or didn't finish, the electronic permittivity was typically 6% from the measured one, and no crystal's mean error was much over 10%, except in two compounds of Eu, whose values were 20 and 51% too high."}, "notes": ["The indices and the reflectance, at normal incidence, hold well below the gap and above the vibrations, and the polarisability is by Clausius and Mossotti's relation. A single permittivity is a mean over directions, and the single index and the reflectance follow from the mean electronic permittivity. The principal indices are listed lowest first, and the birefringence is their spread.", "Tensors have x along a and y in the plane of a and b, and a Born tensor is that of the atom at its site's listed position, with a row for each direction of the field. An element's sites are numbered in the structure's order.", "The structure's stability wasn't tested in HSE06.", "The remaining notes are on the crystal's structure and ground state.", "In our tests on oxides, the gap in r²SCAN with a U missed measured ones by 0.5 eV on average, and was about as often too wide as too narrow.", "r²SCAN+U can choose the wrong magnetic order, or give one to a crystal that really has none.", "With a U, an order of the d orbitals can distort a crystal far more than it really does."], "caution": "Some of these results are doubtful; see the notes after them.", "structure": {"cell": {"a": 9.433, "c": 7.718}, "sites": [["Y", "3a", 0, 0, 0], ["Mn", "9b", 0.0015, 0.552, 0.0212], ["B", "3a", 0, 0, 0.521], ["B", "9b", 0.1184, 0.337, 0.8593], ["O", "9b", 0.0177, 0.1956, 0.1882], ["O", "9b", 0.0223, 0.602, 0.5684], ["O", "9b", 0.1402, 0.4508, 0.4869], ["O", "9b", 0.1465, 0.1452, 0.5224]], "relaxed_in": "r²SCAN+U (U = 1.7 eV on Mn)", "starting_structure": "a guess, made by putting other elements into a known structure and scaling its cell"}, "values": {"electronic_permittivity": 3.99, "refractive_index": 2.0, "principal_refractive_indices": [1.933, 2.03, 2.03], "birefringence": 0.097, "reflectance_below_the_gap": 0.111, "electronic_polarisability_Å3_per_formula_unit": 23.6, "electronic_permittivity_tensor": [[4.12, 0, 0], [0, 4.12, 0], [0, 0, 3.74]], "born_charges_e": [{"site": "Y", "mean": 3.91, "tensor": [[3.91, -0.09, 0], [0.09, 3.91, 0], [0, 0, 3.91]]}, {"site": "Mn", "mean": 3.44, "tensor": [[2.93, 0.17, 0.18], [0.06, 3.78, -0.27], [0.2, -0.25, 3.6]]}, {"site": "B1", "mean": 2.63, "tensor": [[3.6, 0.03, 0], [-0.03, 3.6, 0], [0, 0, 0.68]]}, {"site": "B2", "mean": 2.5, "tensor": [[3.11, 0.08, 0.53], [0.2, 3.26, 0.15], [0.72, 0.31, 1.12]]}, {"site": "O1", "mean": -2.0, "tensor": [[-2.63, 0.03, -0.12], [0.06, -1.73, -0.4], [-0.08, -0.34, -1.62]]}, {"site": "O2", "mean": -2.0, "tensor": [[-2.23, 0.86, 0.48], [0.68, -2.28, -0.28], [0.59, -0.38, -1.49]]}, {"site": "O3", "mean": -2.14, "tensor": [[-3.2, 0.42, 0.79], [0.46, -1.59, -0.63], [0.81, -0.62, -1.63]]}, {"site": "O4", "mean": -1.98, "tensor": [[-1.85, -0.82, -0.47], [-0.76, -2.59, 0.18], [-0.43, 0.11, -1.51]]}]}, "ground_state": {"method": "r²SCAN+U", "program": "dft", "energy_above_hull_meV_per_atom": 28, "magnetic_order": "ferromagnetic"}, "notes_on_the_results": {"notes": ["Where the gap without exact exchange is narrow or closed, as it is here, HSE06's electronic permittivity can be far off.", "The remaining notes are on the crystal's structure and ground state.", "The crystal's relaxation began in space group R32 with 20 atoms in the primitive cell, and didn't keep that symmetry."]}, "run_times": {"this_property": ["HSE06 single point (20 atoms, 54 k-points, spin-polarised): 2.2 min on 16 vCPUs (AMD EPYC).", "HSE06 DFPT permittivity and Born charges with their ground state (20 atoms, 54 k-points, further k-points of its own for the field's response, spin-polarised): 11 min on 32 vCPUs (Intel Xeon).", "Together these used 6.5 vCPU-hours."]}}